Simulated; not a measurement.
{"formula": "Na4CoO3", "space_group": "Cc", "property": "band gap and magnetic moments under pressure", "method": {"name": "r²SCAN+U (U = 2.3 eV on Co), from cells of slightly less and more volume with the shape and atoms relaxed, at 0 K", "program": "dft", "known_error": "In our tests of r²SCAN on nine mostly stiff crystals without moments, the gap's dE/d ln V was on average 1.0 eV from the measured one and its dE/dP 7 meV per GPa, though a soft crystal's error per GPa can be many times that, and those tests say nothing of a magnet's slopes."}, "notes": ["The remaining notes are on the crystal's structure and ground state.", "In our tests on oxides, the gap in r²SCAN with a U missed measured ones by 0.5 eV on average, and was about as often too wide as too narrow.", "r²SCAN+U can choose the wrong magnetic order, or give one to a crystal that really has none."], "structure": {"cell": {"a": 10.946, "b": 5.721, "c": 8.092, "beta": 113.69}, "sites": [["Na", "4a", 0, 0.1555, 0], ["Na", "4a", 0.0966, 0.3417, 0.6856], ["Na", "4a", 0.1968, 0.2122, 0.4044], ["Na", "4a", 0.2729, 0.3355, 0.0889], ["Co", "4a", 0.3693, 0.1459, 0.8056], ["O", "4a", 0.0333, 0.4917, 0.395], ["O", "4a", 0.2014, 0.0051, 0.6629], ["O", "4a", 0.3193, 0.4488, 0.8476]], "relaxed_in": "r²SCAN+U (U = 2.3 eV on Co)", "starting_structure": "a measured one from the Crystallography Open Database"}, "values": {"gap_slope_with_pressure_meV_per_GPa": 53.8, "gap_slope_with_log_volume_eV": -2.74, "least_direct_gap_slope_with_log_volume_eV": -2.66, "log_moment_slope_with_log_volume": 0.01, "hydrostatic_bulk_modulus_GPa": 51.0}, "ground_state": {"method": "r²SCAN+U", "program": "dft", "energy_above_hull_meV_per_atom": 0, "band_gap_eV": 1.93, "magnetic_order": "antiferromagnetic"}, "notes_on_the_results": {"notes": ["With 2% less and more volume (steps of 0.02 in ln V), and the shape and atoms relaxed, in the same magnetic order, the pressure changes by +1.06 and −0.98 GPa, which is a bulk modulus of 51.0 GPa. Each 1% of volume changes a by 0.39%, b by 0.22% and c by 0.44%, and the angles too.", "The r²SCAN+U gap changes by +56 meV when squeezed and by −54 meV when stretched, so dE/d ln V is −2.74 eV and dE/dP is 53.8 meV per GPa.", "The least direct gap changes by +54 meV when squeezed and by −53 meV when stretched, so its dE/d ln V is −2.66 eV and its dE/dP is 52.2 meV per GPa.", "The integral of the spin density's size, which is 0.40 μB per atom, changes by −0.02% when squeezed and by +0.02% when stretched, so d ln m/d ln V is 0.01.", "The remaining notes are on the crystal's structure and ground state.", "The crystal's relaxation began in space group P1 with 16 atoms in the primitive cell, and ended within 0.03 Å of the higher symmetry of space group Cc."]}, "run_times": {"this_property": ["r²SCAN+U relaxation in a fixed cell, 9 runs (32 atoms, 96 k-points, spin-polarised): from 92 s (2 steps) to 3.2 min (4 steps) on 16 vCPUs (AMD EPYC), summing to 21 min.", "r²SCAN+U single point with band energies, 3 runs (32 atoms, 96 k-points, spin-polarised): from 88 s to 94 s (both of those: bands at 53 k-points) on 16 vCPUs (AMD EPYC), summing to 4.6 min.", "Together these used 6.9 vCPU-hours."]}}